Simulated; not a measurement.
{"series": "A molecule breaks one of a surface atom's bonds (the etchant: Br₂; the proton's relay: none; the surface: Ge(110), with one H on each top Ge atom; the site: 1; the atom's end groups: H; the atom's bonds to the solid: 3; the kind of bond: one to the solid)", "what_changes": "the bond", "about": "These values are gathered from the members' own records, and the series may have further members that aren't given here. A pair of members is compared in the methods that have both. The methods disagree on it if two put it in opposite orders, each by more than any stated margin, and it's otherwise too close to tell if one is within that margin. Signs are counted likewise. A percentage is null where the mean size is within the margin. Agreement between methods doesn't show that they're right.", "quantities": [{"quantity": "the reaction energy, in eV", "methods_and_checks": ["Plane-wave PAW DFT on slabs in VASP 6.6.1, with no zero-point terms. A learned potential proposed the structures, r²SCAN+rVV10 converged them, and any other method is a single point on those. Where 17 saddles from the same search were set against experiments, mostly for small molecules on silicon and metals, r²SCAN+rVV10's energy from the gas was off by 0.38 eV on average (70% of their mean size), and too low in 16. Against seven measured activation energies of eliminations from silanes, halodisilanes and germanes in the gas, r²SCAN+rVV10 with zero-point terms was off by 0.18 eV on average (8%), and missed our mark on the changes between like reactions (0.28 eV off, or about 100% of their mean size). On those molecules ωB97M-V (7%) and CCSD(T) (5%) met our marks. The highest step of one atom's removal didn't predict the measured activation energies of eight whole etches of Si and SiO₂, and missed our mark. Three of those, all by halogens or their atoms, had a stage for which no path to a stable product was found, and the other five were off by 0.8 eV on average (about 80%). These checks, and any counts of repeated searches, are from calculations in our DFT code, another code. The quickest 26 of 28 steps that were searched afresh in both codes had the same sort of outcome, though in one a search found only a part of the path. Their r²SCAN+rVV10 barriers and other energies differed by a mean 0.018 eV (under 2%), and by at most 0.05 eV but for two reaction energies (0.13 and 0.28 eV), whose searches probably found different products. The other 2 weren't compared. RPBE has no dispersion term, so can put a state that dispersion binds, as it does a large adsorbed molecule, far too high. The methods' agreement is therefore also counted without it."], "members": [{"member": "to *Ge (a back bond)", "note": "Its own record lists a doubt. A search for the etchant's first reaction there has a record of its own.", "r²SCAN+rVV10": -1.59, "HSE06-D3(BJ)": -1.64, "rev-vdW-DF2": -1.57, "RPBE": -0.8}, {"member": "to *GeH (a chain bond)", "note": "Its own record lists a doubt. A search for the etchant's first reaction there has a record of its own. It's to the lowest product found. The first search's product gives -1.17 eV in r²SCAN+rVV10.", "r²SCAN+rVV10": -1.56, "HSE06-D3(BJ)": -1.68, "rev-vdW-DF2": -1.37, "RPBE": -0.49}], "agreement": {"margin": 0.03, "all methods but RPBE": {"on_each_member's_sign": {"agree": 2, "disagree": 0}, "on_each_pair's_order": {"agree": 0, "disagree": 1}}, "all methods": {"on_each_member's_sign": {"agree": 2, "disagree": 0}, "on_each_pair's_order": {"agree": 0, "disagree": 1}}, "HSE06-D3(BJ) against r²SCAN+rVV10": {"on_each_member's_sign": {"agree": 2, "disagree": 0}, "on_each_pair's_order": {"agree": 0, "disagree": 0, "too_close_to_tell": 1}, "mean_difference": -0.085, "mean_absolute_difference_as_percent_of_the_mean_size": 5.4, "mean_absolute_difference_in_changes_between_members_as_percent_of_their_mean_size": 233.3}, "rev-vdW-DF2 against r²SCAN+rVV10": {"on_each_member's_sign": {"agree": 2, "disagree": 0}, "on_each_pair's_order": {"agree": 0, "disagree": 0, "too_close_to_tell": 1}, "mean_difference": 0.105, "mean_absolute_difference_as_percent_of_the_mean_size": 6.7, "mean_absolute_difference_in_changes_between_members_as_percent_of_their_mean_size": 566.7}, "RPBE against r²SCAN+rVV10": {"on_each_member's_sign": {"agree": 2, "disagree": 0}, "on_each_pair's_order": {"agree": 0, "disagree": 0, "too_close_to_tell": 1}, "mean_difference": 0.93, "mean_absolute_difference_as_percent_of_the_mean_size": 59.0, "mean_absolute_difference_in_changes_between_members_as_percent_of_their_mean_size": 933.3}}}]}